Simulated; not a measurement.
{"formula": "Zr3NbRu4", "space_group": "Pmmm", "property": "electric field gradients and quadrupole couplings", "method": {"name": "r²SCAN", "program": "dft", "known_error": "In our tests on 74 crystals, 83 quadrupole couplings of various elements lay typically 10% from the measured ones, and within 25% four times in five, though small ones can be far off."}, "notes": ["The gradients are for atoms at rest. Vzz is the tensor's principal value of largest size. A coupling is the size of eQVzz/h, for the isotope's tabulated quadrupole moment Q (Stone, IAEA, INDC(NDS)-0833, 2021). A site's number counts its element's sites in the structure's order."], "values": {"sites": {"Zr1": {"Vzz_1e21_V_per_m2": 1.11, "asymmetry": 0.54, "isotope": "91Zr", "quadrupole_coupling_size_MHz": 4.7, "highest_NQR_line_MHz": 1.34}, "Zr2": {"Vzz_1e21_V_per_m2": 0.62, "asymmetry": 0.01, "isotope": "91Zr", "quadrupole_coupling_size_MHz": 2.65, "highest_NQR_line_MHz": 0.795}, "Nb": {"Vzz_1e21_V_per_m2": 0.9, "asymmetry": 0.38, "Vzz_axis": "along b", "isotope": "93Nb", "quadrupole_coupling_size_MHz": 6.93, "highest_NQR_line_MHz": 1.14}, "Ru1": {"Vzz_1e21_V_per_m2": -1.99, "asymmetry": 0.24, "isotope": "101Ru", "quadrupole_coupling_size_MHz": 22.1, "highest_NQR_line_MHz": 6.56}, "Ru2": {"Vzz_1e21_V_per_m2": -3.22, "asymmetry": 0.04, "isotope": "101Ru", "quadrupole_coupling_size_MHz": 35.8, "highest_NQR_line_MHz": 10.7}, "Ru3": {"Vzz_1e21_V_per_m2": -0.79, "asymmetry": 0.38, "isotope": "101Ru", "quadrupole_coupling_size_MHz": 8.83, "highest_NQR_line_MHz": 2.58}}}, "structure": {"cell": {"a": 3.234, "b": 4.576, "c": 9.129}, "sites": [["Zr", "1a", 0, 0, 0], ["Zr", "2r", 0, 0.5, 0.2537], ["Nb", "1c", 0, 0, 0.5], ["Ru", "1f", 0.5, 0.5, 0], ["Ru", "1h", 0.5, 0.5, 0.5], ["Ru", "2s", 0.5, 0, 0.2568]], "relaxed_in": "r²SCAN", "starting_structure": "a calculated one from the Alexandria database"}, "ground_state": {"method": "r²SCAN", "program": "dft", "energy_above_hull_meV_per_atom": 28, "magnetic_order": "none"}, "notes_on_the_results": {"notes": ["By Löwdin's projections, Nb's d orbitals hold 4.09 electrons, and dxy + dx²−y² − (dxz + dyz)/2 − dz² is 0.00, with z along the axis of Vzz. These counts move charge from anions to cations, so they compare only between sites with like neighbours, and to about 0.03 electron. A positive imbalance makes Vzz more positive, but uneven p orbitals, which aren't counted, often outweigh it.", "At Zr1, Zr2, Ru1, Ru2 and Ru3, a coarser mesh of k-points may change the gradient by up to a quarter, or by 0.04 × 10²¹ V/m² where it is small."]}, "run_times": {"this_property": ["r²SCAN single point with electric field gradients, 2 runs (8 atoms): 12 s (1,300 k-points) and 28 s (2,940 k-points) on 16 vCPUs (AMD EPYC).", "r²SCAN single point (8 atoms, 640 k-points): 17 s on 4 vCPUs (AMD EPYC).", "Together these used 12 vCPU-minutes."]}}